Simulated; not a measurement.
{"formula": "La5Rh2Ag2", "space_group": "Cmce", "property": "orbital make-up of the electronic states", "method": {"name": "r²SCAN, with Löwdin's projections of the states", "program": "our DFT code", "known_error": "In our tests on 61 crystals, our DFT code and VASP agreed within 0.05 eV on a centre and 1 point on a share nine times in ten, but another choice of orbitals often changes a share by 10 to 60% of itself, and typically moves a centre by 0.1 eV, or by 0.3 for an early metal's d and 0.7 for a metal's p."}, "notes": ["Our DFT code projects the states on free atoms' orbitals, made orthogonal by Löwdin's method, and our own script averages over energy, so counts and shares are approximate.", "A shell's centre is the mean energy of the middle 80% of its filled states, over all its element's atoms, and its marks are the means around their 10% and 90% points. Its count includes its share of the bonds, so a formally empty shell has one too.", "Energies are from the Fermi level, and states are counted down to −12 eV, or −17 for La 5d. A shell may have gaps between its marks, so its centre is a mean and needn't be a level. Weight in a distant band can pull a mark far out, and the centre too.", "Densities of states are of both spins, and are converged to about 5%, except beside narrow peaks and in dips. Those at the Fermi level are averaged over about 0.1 eV, so beside a steep edge they take in its tail.", "The rest of the states lies in shells that aren't named, such as most elements' outer s, or in no orbital, as between the atoms. Most metals' empty p shells aren't projected on, so their neighbours' counts and shares take in part of that weight.", "The d shell of La is wide enough to take in part of the neighbours' states, so its weight in the filled states and at the Fermi level can be too high.", "The f shell of La is empty in the free atom, so its count is mixed in from other states, and its weight in the filled states and at the Fermi level depends much on the projection."], "structure": {"cell": {"a": 16.053, "b": 7.812, "c": 7.94}, "sites": [["La", "4a", 0, 0, 0], ["La", "16g", 0.125, 0.172, 0.3277], ["Rh", "8f", 0, 0.1371, 0.6338], ["Ag", "8d", 0.2135, 0, 0]], "relaxed_in": "r²SCAN", "starting_structure": "a calculated one from the Alexandria database"}, "values": {"filled_shells": {"La 5d": {"electrons_per_atom": 2.2, "centre_eV": -1.88, "lower_mark_eV": -3.8, "upper_mark_eV": -0.2}, "La 4f": {"electrons_per_atom": 0.2, "centre_eV": -1.81, "lower_mark_eV": -3.7, "upper_mark_eV": -0.2}, "Rh 4d": {"electrons_per_atom": 8.3, "centre_eV": -2.59, "lower_mark_eV": -3.2, "upper_mark_eV": -1.8}, "Ag 4d": {"electrons_per_atom": 9.7, "centre_eV": -5.19, "lower_mark_eV": -5.3, "upper_mark_eV": -5.0}}, "states_at_the_fermi_level_per_eV_per_atom": 1.05, "mean_states_per_eV_per_atom_in_ranges_from_the_fermi_level": {"−1.5 to 0 eV": 0.6, "−0.3 to 0 eV": 0.8, "0 to 0.3 eV": 0.9, "0 to 1.5 eV": 1.28}, "shares_at_the_fermi_level_percent": {"La 5d": 69, "La 4f": 6, "Rh 4d": 5, "Ag 4d": 1, "the rest": 18}, "states_at_the_fermi_level_per_eV_per_atom_of_its_element": {"La 5d": 1.3, "La 4f": 0.12, "Rh 4d": 0.25, "Ag 4d": 0.066}}, "ground_state": {"method": "r²SCAN", "program": "our DFT code", "energy_above_hull_meV_per_atom": 48, "magnetic_order": "none"}, "notes_on_the_results": {"notes": ["Within 1.5 eV of the Fermi level the density of states, per eV and atom and averaged over about 0.1 eV, is highest (1.88) at +1.40 eV. Within 1.5 eV of the Fermi level it is lowest (0.32) at −1.30 eV."]}, "run_times": {"this_property": ["Our DFT code, r²SCAN single point with density of states (18 atoms, 5×5×5 k-mesh, 900-point k-mesh for the density of states): 95 s on 16 vCPUs (AMD EPYC)."]}}